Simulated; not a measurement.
{"formula": "Li2InSbS4", "space_group": "P2/m", "property": "effective masses", "method": {"name": "r²SCAN without spin–orbit coupling or phonons, as the bare bands' conductivity masses, averaged over each edge's carriers at 300 K", "program": "The DFT code and BoltzTraP2 26.3.1", "known_error": "In our tests against HSE06 with spin–orbit coupling, r²SCAN's mean masses were 8% off for the electrons of 12 semiconductors and 13% off for the holes of nine, which were mostly too light."}, "notes": ["A carrier's mass is the harmonic mean over directions.", "The distance to the next band is the least at one k-point, among the states within 0.1 eV of the edge.", "Coordinates of k are in the reciprocal axes of the conventional cell."], "caution": "The crystal's structure or ground state is in some doubt; see the notes after the results.", "values": {"electron_mass_mₑ": 0.51, "electron_masses_by_direction_mₑ": {"at 10° from [10−1]": 0.42, "along b": 0.5, "at 10° from [101]": 0.68}, "electron_density_of_states_mass_mₑ": 0.51, "effective_density_of_conduction_states_at_300_K_per_cm3": 9.2e+18, "conduction_bottom_at": "zone-boundary point k = (0.5, 0.5, −0.5)", "distance_to_the_next_conduction_band_eV": 1.11, "hole_mass_mₑ": 0.63, "hole_masses_by_direction_mₑ": {"along b": 0.4, "at 14° from [101]": 0.55, "at 14° from [10−1]": 2.1}, "hole_density_of_states_mass_mₑ": 2.1, "effective_density_of_valence_states_at_300_K_per_cm3": 7.7e+19, "valence_top_at": "near k = (0.5, 0.14, 0)", "distance_to_the_next_valence_band_eV": 1.28}, "structure": {"cell": {"a": 6.598, "b": 3.816, "c": 6.607, "beta": 109.35}, "sites": [["Li", "1a", 0, 0, 0], ["Li", "1e", 0.5, 0.5, 0], ["In", "1f", 0, 0.5, 0.5], ["Sb", "1g", 0.5, 0, 0.5], ["S", "2m", 0.2379, 0, 0.7452], ["S", "2n", 0.2407, 0.5, 0.2462]], "relaxed_in": "r²SCAN", "starting_structure": "a calculated one from the Alexandria database"}, "ground_state": {"method": "r²SCAN", "program": "dft", "energy_above_hull_meV_per_atom": 60, "magnetic_order": "none"}, "notes_on_the_results": {"notes": ["The remaining notes are on the crystal's structure and ground state.", "Without spin–orbit coupling, a narrow gap in r²SCAN of a compound of Sb, Te, Hg or Tl can be too wide as well as too narrow."]}, "run_times": {"this_property": ["r²SCAN single point with band energies, 2 runs (8 atoms, 54 k-points): 5 s (bands at 1 k-point) and 10 s (bands at 100 k-points) on 4 vCPUs (Intel Xeon).", "r²SCAN single point with band energies, 4 runs (8 atoms, 54 k-points): from 6 s (bands at 282 k-points) to 13 s (bands at 320 k-points) on 16 vCPUs (Intel Xeon), summing to 37 s.", "BoltzTraP2, band interpolation and Boltzmann transport (8 atoms, 2 bands, 610 irreducible k-points): 9 s on 4 vCPUs (Intel Xeon).", "Together these used 11 vCPU-minutes."]}}